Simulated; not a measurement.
{"material": "amorphous SiO₂/largely crystalline HfO₂ with an oxide layer of Pm, at 3.6×10¹⁴ cations/cm²", "family": "thinner and thicker dipole layers between amorphous silica and largely crystalline hafnia", "design": {"dopant": "Pm", "codopant": null, "share": 50, "cations": 4}, "added_cations_1e14_per_cm2": {"Pm": 3.63}, "method": "Learned potentials made this structure. NEP89 quenched the two films, and PET-MAD relaxed them, and then, with every mass set to 25 u, melted the middle of the stack at 5000 K, held it at 3200 K for 4.5 ps, cooled it to 1400 K in 9 ps and then to 100 K, and relaxed it. r²SCAN in our DFT code at 500 eV (PAW, Γ point, dipole correction) then relaxed it for up to 12 steps, towards 0.12 eV/Å. Atoms tagged 0 stayed where the potentials put them, and those tagged 2 moved as one body. The undoped stacks' and crystalline oxides' values were calculated beforehand in our DFT code, with the same PAW files. A threshold shift is the vacuum step of a blank, which is the same stack with a layer of HfO₂, less this stack's. The learned potential is poor for open 4f shells, so it melted La in place of Pm, and only the DFT relaxation tells the two apart. There Pm is trivalent, with its 4f electrons held in the core, so their levels are left out of the gap. The blank's layer has as many cations as this one. What HSE06 adds to the blank is taken from a blank with eight. No cell was tested for whether bonds still join the silica to the hafnia.", "check_against_measurements": "At this dose the method failed its check. With La, Al and Y, mean shifts from the blank were 0.165 V off, where predicting no shift gives 0.166, though the three came out in the measured order. From the stack with no layer, which wasn't the check's zero, they were 0.05 V off. The measured values were interpolated or scaled from other doses, and the other elements and quantities are unchecked at this one. No measured shift was compared for Pm.", "limits": "There is no silicon channel, gate metal or fixed charge, and the layer was put at the interface by hand. The potentials have no explicit long-range electrostatics. PET-MAD's energies favour large dipoles more than r²SCAN's do, so it probably exaggerates differences between layers. The slab's free faces can set its gap. The melt's height is fixed by an assumed volume for each oxide, which the added thickness mostly repeats.", "note": "This is one small glass. Its step scatters from glass to glass by 0.6 to 1.2 V, depending on the layer, so only the mean of many is a prediction. A state's shares are as our DFT code divides it among the atoms, and another division would give other shares.", "caution": "Some of these results are doubtful; see the notes after them.", "zero_of_the_shifts": "The blank only adds HfO₂ to HfO₂, which should shift nothing, yet its vacuum step lies 0.21 ± 0.05 V from that of the stack with no layer, for an unknown cause. So the zero of these shifts is unsure by about that much, and those from the blank were mostly more negative than the measured ones.", "threshold_shift_of_all_cells_V": {"mean": -0.421, "standard_error": 0.082, "cells": 128, "mean_from_the_stack_with_no_layer": -0.207}, "r2SCAN": {"vacuum_step_hafnia_less_silica_eV": -0.671, "slab_gap_eV": 3.718, "highest_filled_state_shares": {"O": 0.96, "Si": 0.0, "Hf": 0.04, "Pm": 0.0}, "lowest_empty_state_shares": {"O": 0.39, "Si": 0.0, "Hf": 0.6, "Pm": 0.0}, "threshold_shift_V": -0.72, "largest_force_left_eV_per_angstrom": 0.741, "dopants": {"Pm": {"effective_coordination_number": 6.02, "oxygen_bond_angstrom": 2.37, "share_of_its_oxygens_on_Si": 0.5, "share_of_its_oxygens_on_Hf": 0.7}}, "Si_O_Si_bridges": 43, "oxygens_on_one_Si": 10, "O_O_bonds": 0}, "structure_from_the_learned_potentials": {"cell_angstrom": [10.5, 10.5, 28.0], "elements": "O O O O O O O O O O Si O O Si O Si O Si Si Si O O Si O Si Si O O O O O O O O O Si Si Si Si O O O O Si Si Si Si O O O O O O Si O Si Si Si O Si Si O O O Si O O O O O O O O O Hf O O Hf O O O O Hf Hf O Hf Hf O O O O O O O Hf Hf Hf O O O Hf O O O O Hf O O O O O Hf Hf O O O O Hf O O O Hf Hf O O Hf Hf O O O Hf O Hf O O Hf Hf O Hf O Hf O O O O O O O O Pm O Pm Pm Pm", "tags": "1111110101100110011011001100011111101000000011001010110101000101010000002122121222221111211211111221122111122212122222112121221122222111112122111111111111", "positions_angstrom": [[1.627, 6.831, 14.196], [5.319, 5.924, 13.153], [2.476, 4.503, 15.072], [1.45, 0.467, 9.793], [10.1, 4.767, 10.831], [7.941, 6.919, 13.708], [4.453, 9.65, 6.772], [9.856, 8.317, 12.779], [8.537, 1.467, 6.324], [8.595, 6.83, 10.927], [4.387, 5.231, 12.071], [7.376, 3.233, 5.011], [0.946, 4.693, 7.012], [3.766, 2.378, 12.297], [5.928, 0.087, 10.614], [6.876, 3.673, 8.934], [5.668, 2.308, 6.536], [6.035, 9.197, 11.436], [1.691, 2.015, 10.237], [7.638, 4.477, 6.052], [7.558, 4.663, 9.996], [6.963, 2.121, 9.422], [7.037, 1.801, 5.796], [3.736, 7.984, 8.831], [10.252, 3.717, 12.033], [10.49, 10.316, 9.535], [4.227, 7.091, 6.424], [0.634, 2.072, 6.604], [2.06, 8.692, 6.906], [4.65, 1.188, 13.001], [2.813, 5.322, 12.464], [4.361, 5.847, 10.55], [9.859, 10.236, 11.037], [0.611, 2.474, 11.385], [9.74, 5.641, 19.325], [10.15, 5.696, 7.036], [8.441, 7.593, 12.34], [1.544, 3.213, 7.342], [5.978, 0.838, 9.183], [6.539, 0.26, 5.419], [0.088, 8.867, 8.738], [5.784, 6.479, 8.401], [7.687, 3.846, 7.55], [4.573, 2.698, 7.661], [4.705, 10.285, 13.844], [4.839, 7.031, 9.582], [0.469, 8.68, 7.156], [9.09, 5.178, 5.911], [5.758, 7.992, 10.456], [5.279, 3.87, 8.576], [7.499, 8.906, 12.054], [10.352, 9.984, 6.38], [3.185, 2.038, 10.824], [9.942, 9.957, 12.649], [9.738, 0.863, 8.511], [1.89, 5.271, 13.777], [5.798, 6.813, 6.794], [8.94, 5.528, 10.026], [4.536, 1.378, 8.617], [9.944, 0.983, 6.91], [3.575, 8.362, 7.242], [8.905, 3.151, 12.672], [6.461, 5.6, 5.965], [2.544, 2.612, 13.246], [6.073, 9.755, 6.635], [4.8, 3.624, 12.061], [9.519, 5.755, 8.529], [6.605, 8.215, 6.483], [3.15, 3.108, 7.001], [6.627, 10.364, 8.051], [1.504, 2.949, 8.929], [10.481, 7.232, 6.639], [4.624, 1.428, 21.172], [6.424, 5.507, 19.301], [1.121, 8.149, 22.562], [1.119, 9.403, 20.979], [0.826, 10.167, 13.558], [6.37, 5.565, 21.461], [5.695, 3.429, 15.161], [1.124, 6.678, 21.174], [6.37, 4.19, 22.932], [8.117, 9.405, 20.979], [9.871, 5.566, 21.462], [4.623, 2.898, 22.563], [4.611, 5.369, 16.913], [9.684, 6.88, 17.406], [1.77, 8.7, 18.892], [8.328, 5.393, 17.019], [8.12, 6.681, 21.171], [0.791, 1.022, 16.894], [3.474, 9.552, 14.688], [1.124, 4.152, 20.982], [4.602, 2.466, 17.787], [7.486, 2.634, 18.069], [4.562, 6.039, 18.72], [2.708, 1.318, 17.608], [1.079, 4.552, 18.735], [2.873, 1.75, 22.989], [2.87, 4.191, 22.94], [7.955, 8.05, 17.579], [9.454, 1.648, 17.468], [9.866, 1.751, 22.989], [2.873, 7.002, 22.99], [2.488, 10.494, 19.18], [9.142, 2.267, 15.585], [8.125, 4.408, 18.755], [10.307, 8.38, 18.711], [6.37, 9.442, 22.937], [8.121, 1.433, 21.163], [4.621, 6.68, 21.17], [2.825, 5.465, 19.4], [9.868, 0.315, 21.462], [3.956, 3.563, 16.097], [6.37, 6.999, 22.988], [9.871, 7.001, 22.988], [4.627, 9.404, 20.977], [4.618, 4.153, 20.981], [2.87, 0.316, 21.462], [7.906, 0.18, 17.11], [9.64, 0.422, 19.218], [1.12, 1.428, 21.179], [6.127, 1.17, 17.79], [4.622, 8.149, 22.561], [3.074, 1.752, 15.704], [2.871, 9.442, 22.93], [8.121, 2.899, 22.558], [1.221, 8.585, 14.866], [6.546, 0.068, 19.334], [8.121, 4.157, 20.976], [6.376, 1.748, 22.986], [8.12, 8.15, 22.563], [9.869, 4.193, 22.933], [6.373, 0.313, 21.461], [2.209, 3.251, 17.773], [0.523, 4.443, 13.319], [8.319, 9.483, 18.887], [4.141, 8.766, 16.527], [4.51, 10.467, 17.31], [1.121, 2.901, 22.566], [0.974, 5.999, 17.411], [2.872, 5.563, 21.466], [9.866, 9.442, 22.934], [10.026, 8.116, 15.753], [9.96, 3.293, 18.467], [2.022, 8.832, 16.77], [5.996, 0.061, 14.814], [5.022, 9.192, 12.686], [3.744, 7.856, 18.393], [5.728, 7.854, 15.853], [7.423, 2.095, 13.978], [8.821, 0.191, 13.55], [0.945, 2.052, 14.63], [6.444, 5.71, 15.085], [7.764, 9.01, 15.257]]}, "structure_after_r2SCAN": {"cell_angstrom": [10.5, 10.5, 28.0], "elements": "O O O O O O O O O O Si O O Si O Si O Si Si Si O O Si O Si Si O O O O O O O O O Si Si Si Si O O O O Si Si Si Si O O O O O O Si O Si Si Si O Si Si O O O Si O O O O O O O O O Hf O O Hf O O O O Hf Hf O Hf Hf O O O O O O O Hf Hf Hf O O O Hf O O O O Hf O O O O O Hf Hf O O O O Hf O O O Hf Hf O O Hf Hf O O O Hf O Hf O O Hf Hf O Hf O Hf O O O O O O O O Pm O Pm Pm Pm", "tags": "1111110101100110011011001100011111101000000011001010110101000101010000002122121222221111211211111221122111122212122222112121221122222111112122111111111111", "positions_angstrom": [[1.387, 6.795, 13.952], [5.111, 6.004, 13.019], [2.156, 4.484, 14.954], [1.49, 0.432, 9.719], [10.182, 4.346, 10.475], [7.768, 7.068, 13.581], [4.453, 9.65, 6.772], [9.863, 8.393, 12.757], [8.537, 1.467, 6.324], [8.991, 6.502, 11.12], [4.26, 5.253, 11.924], [7.376, 3.233, 5.011], [0.946, 4.693, 7.012], [3.948, 2.454, 12.186], [5.93, 0.024, 10.568], [6.876, 3.673, 8.934], [5.668, 2.308, 6.536], [6.205, 9.162, 11.381], [1.747, 1.962, 10.205], [7.638, 4.477, 6.052], [7.538, 4.685, 9.987], [6.96, 2.12, 9.43], [7.037, 1.801, 5.796], [3.736, 7.984, 8.831], [10.219, 3.522, 11.848], [10.505, 10.32, 9.5], [4.227, 7.091, 6.424], [0.634, 2.072, 6.604], [2.06, 8.692, 6.906], [4.846, 1.222, 12.782], [2.68, 5.257, 12.33], [4.182, 5.803, 10.394], [9.826, 10.327, 10.962], [0.754, 2.297, 11.479], [9.446, 5.63, 18.884], [10.15, 5.696, 7.036], [8.522, 7.54, 12.25], [1.544, 3.213, 7.342], [5.978, 0.838, 9.183], [6.539, 0.26, 5.419], [0.088, 8.867, 8.738], [5.784, 6.479, 8.401], [7.687, 3.846, 7.55], [4.573, 2.698, 7.661], [4.854, 10.441, 13.784], [4.796, 7.017, 9.573], [0.469, 8.68, 7.156], [9.09, 5.178, 5.911], [5.5, 7.936, 10.666], [5.279, 3.87, 8.576], [7.769, 8.743, 11.406], [10.352, 9.984, 6.38], [3.221, 1.962, 10.828], [9.744, 10.045, 12.543], [9.738, 0.863, 8.511], [1.7, 5.236, 13.61], [5.798, 6.813, 6.794], [9.023, 5.354, 9.993], [4.536, 1.378, 8.617], [9.944, 0.983, 6.91], [3.575, 8.362, 7.242], [8.81, 2.984, 12.328], [6.461, 5.6, 5.965], [2.954, 2.856, 13.337], [6.073, 9.755, 6.635], [4.872, 3.711, 11.765], [9.519, 5.755, 8.529], [6.605, 8.215, 6.483], [3.15, 3.108, 7.001], [6.627, 10.364, 8.051], [1.504, 2.949, 8.929], [10.481, 7.232, 6.639], [4.375, 1.43, 20.722], [6.172, 5.448, 18.85], [0.873, 8.151, 22.111], [0.87, 9.405, 20.528], [0.577, 10.363, 13.474], [6.122, 5.566, 21.011], [5.694, 3.485, 14.725], [0.875, 6.679, 20.724], [6.121, 4.192, 22.481], [7.869, 9.407, 20.528], [9.622, 5.568, 21.011], [4.375, 2.899, 22.113], [4.416, 5.274, 16.417], [9.394, 6.82, 17.083], [1.52, 8.657, 18.504], [8.038, 5.344, 16.586], [7.872, 6.682, 20.721], [0.688, 1.011, 16.509], [3.56, 9.638, 14.311], [0.876, 4.154, 20.531], [4.481, 2.427, 17.21], [7.301, 2.573, 17.501], [4.312, 5.934, 18.232], [2.592, 1.312, 17.31], [0.85, 4.532, 18.309], [2.624, 1.752, 22.539], [2.622, 4.193, 22.49], [7.674, 8.003, 17.234], [9.35, 1.608, 17.099], [9.618, 1.753, 22.538], [2.624, 7.003, 22.539], [2.247, 10.447, 18.795], [9.204, 2.299, 15.2], [7.859, 4.313, 18.319], [10.069, 8.354, 18.319], [6.122, 9.443, 22.487], [7.873, 1.435, 20.713], [4.373, 6.682, 20.72], [2.576, 5.447, 18.962], [9.62, 0.317, 21.012], [3.832, 3.446, 15.47], [6.121, 7.0, 22.538], [9.622, 7.003, 22.537], [4.379, 9.406, 20.526], [4.37, 4.154, 20.53], [2.622, 0.317, 21.011], [7.904, 0.112, 16.678], [9.473, 0.409, 18.832], [0.872, 1.43, 20.728], [5.958, 1.076, 17.142], [4.374, 8.151, 22.111], [2.92, 1.59, 15.387], [2.623, 9.444, 22.48], [7.873, 2.901, 22.107], [0.831, 8.539, 14.569], [6.369, 0.104, 18.822], [7.873, 4.159, 20.525], [6.127, 1.75, 22.536], [7.872, 8.151, 22.112], [9.621, 4.194, 22.483], [6.125, 0.314, 21.011], [2.014, 3.19, 17.511], [0.379, 4.339, 13.123], [8.106, 9.488, 18.47], [3.872, 8.726, 16.172], [4.264, 10.359, 17.061], [0.873, 2.903, 22.116], [0.701, 5.998, 16.996], [2.624, 5.565, 21.016], [9.618, 9.444, 22.484], [9.684, 8.132, 15.456], [9.72, 3.275, 18.104], [1.762, 8.828, 16.351], [5.913, 0.416, 14.972], [5.772, 9.35, 12.946], [3.449, 7.755, 17.979], [5.531, 7.877, 15.594], [7.462, 2.154, 13.829], [8.452, 0.072, 13.335], [0.957, 2.092, 14.391], [6.236, 5.764, 14.906], [7.489, 9.0, 15.045]]}, "notes_on_the_results": {"known_limit": "Where our DFT code holds a lanthanide's 4f shell in the core, it uses pslibrary's PAW files with an added f projector. That projector was set by agreement with VASP, so a repeat in VASP isn't wholly independent. "}, "run_times": ["melt and quench of 2 cells with the learned potential PET-MAD, 64 runs (154 atoms): 2,827 to 5,290 s each on 4 vCPUs (AMD EPYC).", "r²SCAN relaxation in our DFT code, 128 runs (154 atoms): 116 to 854 s each on 16 vCPUs (AMD EPYC, Intel Xeon).", "HSE06 single point in our DFT code, 4 runs (154 atoms): 492 to 603 s each on 16 vCPUs (AMD EPYC)."]}